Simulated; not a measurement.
{"formula": "BaSrMgAsP", "space_group": "Cmc2_1", "property": "relaxed structure and formation energy", "method": {"name": "r²SCAN+rVV10", "program": "dft", "known_error": "On compounds with a large volume per atom in our tests, it missed measured formation enthalpies by 0.06 eV per atom and volumes by 1.7% on average. Its competing phases and elements may have used any of our builds. Put on one zero, their energies agreed within 0.13 meV per atom in nine of ten, but about one magnetic run in fifty ended in another state."}, "notes": ["A learned potential took the relaxation's first steps, and DFT finished it. No distortion of lower symmetry was looked for, except any that an order of spins or orbitals brings, so the crystal may be unstable against one.", "The hull is built from a list of measured and predicted phases of these elements, in the same method. Most of those were relaxed by a learned potential and then loosely by DFT, which in a few left the potential's cell as it was.", "Our list of phases has no other structure of this formula, so none was compared.", "The gap in r²SCAN+rVV10 is typically 20 to 30% too narrow, by our tests."], "structure": {"cell": {"a": 4.463, "b": 17.176, "c": 7.645}, "sites": [["Ba", "4a", 0, 0.2064, 0], ["Sr", "4a", 0, 0.0351, 0.3307], ["Mg", "4a", 0, 0.4073, 0.1768], ["As", "4a", 0, 0.442, 0.5344], ["P", "4a", 0, 0.1624, 0.5974]], "relaxed_in": "r²SCAN+rVV10", "before_relaxation": {"source": "a calculated one from the Open Quantum Materials Database", "space_group": "Cmc2_1", "cell": {"a": 4.483, "b": 17.27, "c": 7.758}, "sites": [["Ba", "4a", 0, 0.2072, 0], ["Sr", "4a", 0, 0.0355, 0.3373], ["Mg", "4a", 0, 0.4074, 0.1816], ["As", "4a", 0, 0.4415, 0.5397], ["P", "4a", 0, 0.1624, 0.6026]]}}, "values": {"formation_energy_eV_per_atom": -1.276, "energy_above_hull_meV_per_atom": 0, "cohesive_energy_eV_per_atom": 3.79, "band_gap_eV": 1.25, "gap_is_direct": false, "least_direct_gap_eV": 1.45, "density_g_per_cm3": 4.03, "volume_Å3_per_atom": 29.3, "magnetic_order": "none", "dimensions_of_bonding": 3, "is_polar": true, "nearest_neighbours_Å": {"Mg–P": 2.6, "Mg–As": 2.8, "Sr–P": 2.99, "Ba–P": 3.17}, "neighbours": {"Ba": "3 P (1 at 3.17 and 2 at 3.26 Å) and 2 As at 3.40 Å [distorted BaP₃As₂ square pyramid]", "Sr": "1 P at 2.99 Å and 4 As (2 at 3.16 and 2 at 3.20 Å) [SrPAs₄ square pyramid; 1 more P at 3.83 Å]", "Mg": "2 P at 2.60 Å and 2 As at 2.80 and 2.81 Å [MgP₂As₂ tetrahedron, angles 101 to 118°]", "As": "2 Mg at 2.80 and 2.81 Å (125° apart), 4 Sr (2 at 3.16 and 2 at 3.20 Å) and 2 Ba at 3.40 Å", "P": "2 Mg at 2.60 Å (118° apart), 1 Sr at 2.99 Å and 3 Ba (1 at 3.17 and 2 at 3.26 Å)"}, "shortest_distances_of_other_pairs_Å": {"Sr–Mg": 3.34, "Ba–Mg": 3.71, "Ba–Sr": 3.88}, "lowest_mixture_of_other_formulas": [{"formula": "BaSrMgAs2", "space_group": "Cmc2_1", "share_of_atoms": 0.5, "formation_energy_eV_per_atom": -1.301, "structure_is_by_analogy": true}, {"formula": "BaSrMgP2", "space_group": "Cmc2_1", "share_of_atoms": 0.5, "formation_energy_eV_per_atom": -1.249, "structure_is_from": "OQMD"}], "energy_above_that_mixture_meV_per_atom": -1}, "notes_on_the_results": {"notes": ["Through its 2 As and 3 P, Ba shares edges with 2 Ba, 2 Sr and 3 Mg, and corners with 4 Ba (Ba–P–Ba 93°), 7 Sr and 4 Mg. Through its 4 As and 1 P, Sr shares edges with 2 Ba, 4 Sr and 4 Mg, and corners with 7 Ba, 4 Sr (Sr–As–Sr 141°) and 2 Mg. Through its 2 As and 2 P, Mg shares edges with 3 Ba and 4 Sr, and corners with 4 Ba, 2 Sr and 4 Mg (Mg–P/As–Mg 118 to 125°).", "The formation energy is relative to bcc Ba, fcc Sr (ferromagnetic in r²SCAN+rVV10, unlike the real metal; the moments lower that metal by about 8 meV per Sr atom), hcp Mg, grey As and black P (measured enthalpies usually start from red P or else from white P, which lies higher).", "No moments survive from a start with parallel spins.", "The band gap is indirect, from Γ to the zone-boundary point k = (0, 1, 0). The least direct gap lies at the zone-boundary point k = (0, 1, 0). Here k is in the reciprocal axes of the conventional cell."]}, "run_times": {"relaxation_and_ground_state": ["The learned potential PET-MAD, first guess at the structure, which DFT may not use (10 atoms): 11 s on 4 vCPUs (AMD EPYC).", "r²SCAN+rVV10 single point, 2 runs (10 atoms): 21 s (45 k-points, spin-polarised) and 24 s (160 k-points) on 4 vCPUs (AMD EPYC).", "r²SCAN+rVV10 relaxation (10 atoms, 45 k-points, 6 steps): 30 s on 4 vCPUs (AMD EPYC).", "r²SCAN+rVV10 single point with band energies (10 atoms, 45 k-points, bands at 62 k-points): 11 s on 16 vCPUs (AMD EPYC).", "r²SCAN+rVV10 single point with band energies (10 atoms, 45 k-points, bands at 8 k-points): 12 s on 4 vCPUs (AMD EPYC).", "Together these used 9.5 vCPU-minutes."]}}